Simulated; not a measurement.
{"step": "AlH(acac)* → Al(acac)* + H*", "abbreviations": {"acac": "acetylacetonate, C5H7O2"}, "face": "NiAl(100)", "about": "Part of a network of reactions for the thermal atomic layer deposition of NiAl on itself. The slab was cut from the crystal at rev-vdW-DF2's lattice (a = 2.881 Å), and is 8.6 Å thick, with its lowest 57% of atoms held and Al outermost. In rev-vdW-DF2 its surface energy is 26% above that of the lowest face that was tried, (110), at chemical potentials midway between those of the film's equilibria with its two neighbouring solids. In rev-vdW-DF2's tests of this slab with Cl, CO and an adatom, a finer k-mesh than the energies' moved an energy of adsorption by up to 0.02 eV (1.4%), a wider cell (where the site was the same) by 0.007 eV (0.4%), and more held layers by 0.03 eV (1.9%), where the percentages are of those energies' mean size.", "method": "Plane-wave PAW DFT in our DFT code. rev-vdW-DF2 made the structures and vibrations, from starts that learned potentials proposed, and r²SCAN+rVV10, optB88-vdW and RPBE are single points on those structures. optB88-vdW is close kin to rev-vdW-DF2, so their agreement shows little, and RPBE has no dispersion, so it binds large fragments too weakly. A star marks what is adsorbed. Each fragment is alone in its cell on a clean face, where a film that grows is crowded and rough. Energies are electronic, with no zero-point energy unless they say so. The slab is Al48Ni36, with its lowest 48 atoms held, in a cell of 1.00 nm² by 27.5 Å, with a dipole correction. Its k-mesh is 2×2 shifted for structures and 3×3 shifted for energies, which are extrapolated from a Gaussian smearing of 0.2 eV. Each energy had a search for lower electronic states. rev-vdW-DF2's also tested for a magnet, and the other methods have spin only where it found one. Wavenumbers are with the slab held still, so by the reduced mass the stretch of a bond to one of its atoms is too low, by up to about half where that atom is much the lighter. Reactants and products are each at their lowest found, and apart, from runs that aren't among those timed here. Atoms count as bonded within 1.22 times the sum of their covalent radii plus 0.1 Å, and hollows of different stacking aren't told apart.", "search": "The learned potential PET-MAD began 18 scans and 40 guesses with the bonds half made, and refined the lowest, which it also tried at 24 other places. Another learned potential climbed from 32 copies of the lowest tops. DFT tried 3 of the lowest paths, and a lower one may exist. Moves between sites and conformers are taken to be faster than the step. One calculator jumped between all these structures, which is the likely cause of any warning on its trajectory's energy.", "known_errors": ["Against 15 barriers of small molecules on Ru, Rh, Ir and NiAl, derived from measurements (three are those of functionals that match molecular beams, one of them RPBE), the mean absolute error was 0.41 eV (46% of the mean size) in rev-vdW-DF2, 0.50 (55%) in r²SCAN+rVV10, 0.35 (39%) in optB88-vdW and 0.16 (18%) in RPBE. On average rev-vdW-DF2 put the 7 from the gas 0.56 eV (77%) too low, the 5 splittings on the surface 0.29 eV (31%) too low and the 3 recombinations 0.28 eV (22%) too high. In rev-vdW-DF2, 29 differences between them of over 0.2 eV (0.87 on average) were 58% off, and 86% had the right sign. So rev-vdW-DF2 missed our pass mark (0.2 eV and 25%, with differences under 50% off and 85% right in sign). RPBE met it. Trends between faces are barely tested. No measured case had a halogen, a precursor or a large ligand, or was on Mo or a silicide.", "In all 26 whole reactions that were checked against tabulated enthalpies (of metal halides, carbonyls and RuO₄), all four methods put the way from the gaseous precursor to the film too far uphill, by a mean 1.6 to 1.9 eV a molecule (47% to 57% of the mean size). Their spread doesn't show this error, and how it's shared among the steps is unknown.", "A random 162 steps were searched again on PET-MAD alone, about three times as hard and from another seed. In rev-vdW-DF2 its top was over 0.1 eV lower (about 14% of a typical barrier) in 24, and that much higher in 11. Only 10 of the lower ones were converged saddles that lead to the products, and those were at most 0.5 eV lower.", "As a test of the program alone, VASP made r²SCAN+rVV10 single points on the same structures for 1099 steps of smaller fragments without spin. Its barriers differed from our DFT code's by a mean 0.004 eV (0.6% of their mean size), and by at most 0.03."], "outcome": "The top is a saddle that was converged on DFT's forces, with a negative curvature along its mode. DFT relaxations from its two sides gave the structures before and after it. Those could stop at 0.05 eV/Å, so either may be a shelf and no true minimum.", "top_above_the_reactants_eV": {"rev-vdW-DF2": 0.58, "r²SCAN+rVV10": 0.69, "optB88-vdW": 0.61, "RPBE": 0.69, "range": "0.11 eV, 17% of their mean size (0.11 eV without RPBE)"}, "reaction_energy_eV": {"rev-vdW-DF2": 0.25, "r²SCAN+rVV10": 0.31, "optB88-vdW": 0.29, "RPBE": 0.3, "range": "0.06 eV, 21% of their mean size (0.06 eV without RPBE)", "signs": "agree"}, "rates": {"about": "By transition-state theory, at kT/h over the highest in free energy of the top and the two sides, with no tunnelling, diffusion or count of equivalent paths. Where two fragments meet, a constant is per site, and is to be multiplied by both coverages. The adsorbate's atoms vibrate harmonically on a rigid slab, with imaginary modes and those under 50 cm⁻¹ raised to that, which understates the entropy of what is loosely bound.", "°C": [200, 300, 400], "forward": {"rev-vdW-DF2_zero_point_change_to_the_top_eV": -0.08, "rev-vdW-DF2_prefactor_over_the_top_at_300_°C_per_s": "1.9e+13", "log10_rate_constant_per_s": {"rev-vdW-DF2": [7.8, 8.8, 9.6], "r²SCAN+rVV10": [6.6, 7.9, 8.7], "optB88-vdW": [7.6, 8.6, 9.4], "RPBE": [6.7, 7.9, 8.8], "range": [1.2, 0.9, 0.9], "range_without_RPBE": [1.2, 0.9, 0.9]}}, "backward": {"rev-vdW-DF2_zero_point_change_to_the_top_eV": -0.04, "rev-vdW-DF2_prefactor_over_the_top_at_300_°C_per_s": "8.1e+12", "log10_rate_constant_per_s": {"rev-vdW-DF2": [9.8, 10.4, 10.8], "r²SCAN+rVV10": [9.2, 9.9, 10.3], "optB88-vdW": [9.9, 10.5, 10.9], "RPBE": [9.2, 9.9, 10.4], "range": [0.7, 0.6, 0.6], "range_without_RPBE": [0.7, 0.6, 0.6]}}}, "in_rev-vdW-DF2": {"apart": {"AlH(acac)*": "Al to 3 Al; C to 1 Al; O to 1 Al (×2)", "Al(acac)*": "Al to 4 Al; C to 1 Al; O to 1 Al (×2)", "H*": "H to 1 Al"}, "along_the_path": {"before": {"eV_against_the_top_on_the_structures_mesh": -0.35, "parting_Al1–H16_Å": 1.95, "bonded": "Al to 4 Al; C to 1 Al; O to 1 Al (×2); H to 1 Al"}, "top": {"eV_against_the_top_on_the_structures_mesh": 0.0, "parting_Al1–H16_Å": 3.5, "bonded": "Al to 3 Al; C to 1 Al; O to 1 Al (×2); H to 1 Al"}, "after": {"eV_against_the_top_on_the_structures_mesh": -0.02, "parting_Al1–H16_Å": 3.75, "bonded": "Al to 3 Al; C to 1 Al; O to 1 Al (×2); H to 2 Al"}}, "at_the_top": {"bonds_to_the_slab_Å": {"Al1–Al(s)": [2.82, 2.87, 3.12], "C6–Al(s)": [2.13], "O7–Al(s)": [1.86], "O15–Al(s)": [1.89], "H16–Al(s)": [1.71]}, "own_bonds_Å": {"C2–C6": 1.52, "Al1–O7": 1.89, "C6–O7": 1.49, "C6–C8": 1.48, "C8–C10": 1.36, "C10–C11": 1.49, "Al1–O15": 1.96, "C10–O15": 1.41}, "bader_charge_e": -2.44, "bader_charges_e": {"Al1": 0.95, "C2": 0.03, "C6": -0.12, "O7": -1.45, "C8": -0.09, "C10": 0.36, "C11": 0.03, "O15": -1.45}, "work_function_eV": {"clean": 4.22, "with_it": 3.65}, "largest_move_of_a_slab_atom_Å": 0.18, "wavenumbers_cm-1": "334i 74 88 103 137 150 189 196 229 247 260 265 318 337 375 406 464 493 507 565 595 688 736 824 850 922 987 1003 1010 1050 1139 1164 1274 1347 1357 1375 1402 1411 1420 1437 1574 2892 2903 2952 2963 2994 3024 3056", "structure_Å": "Al1 0.00 0.00 2.16; C2 0.31 3.85 3.00; H3 0.07 3.31 3.93; H4 -0.62 4.28 2.59; H5 0.99 4.68 3.24; C6 0.96 2.91 1.98; O7 -0.03 1.83 1.70; C8 2.22 2.35 2.48; H9 2.86 3.06 3.02; C10 2.68 1.07 2.43; C11 3.87 0.55 3.16; H12 3.54 -0.11 3.98; H13 4.47 1.37 3.58; H14 4.52 -0.05 2.50; O15 1.93 0.05 1.81; H16 1.46 -3.07 1.34; Al(s) -0.31 1.62 -0.12; Al(s) 2.19 -0.09 -0.06; Al(s) -1.79 -0.83 0.08; Al(s) 1.31 3.85 0.10; Al(s) 0.58 -2.52 -0.02"}}, "run_times": ["a search for a fragment's poses with the learned potential PET-MAD (100 atoms): 616 s on 16 vCPUs (Intel Xeon).", "a search for a step's saddles with the learned potential PET-MAD (100 atoms): 1,707 s on 16 vCPUs (Intel Xeon).", "rev-vdW-DF2 search for a saddle and its ends in our DFT code, with the learned potential PET-MAD choosing the steps, 2 runs (100 atoms): 329 to 1,714 s each on 16 vCPUs (AMD EPYC).", "rev-vdW-DF2 relaxation of a slab in our DFT code (84 atoms): 53 s on 16 vCPUs (Intel Xeon).", "rev-vdW-DF2 single point on a slab in our DFT code, with a search for lower electronic states, 3 runs (84 to 100 atoms): 37 to 522 s each on 16 vCPUs (AMD EPYC, Intel Xeon).", "r²SCAN+rVV10 single point on a slab in our DFT code, with a search for lower electronic states, 2 runs (84 to 100 atoms): 130 to 225 s each on 16 vCPUs (AMD EPYC, Intel Xeon).", "optB88-vdW single point on a slab in our DFT code, with a search for lower electronic states, 2 runs (84 to 100 atoms): 47 to 73 s each on 16 vCPUs (AMD EPYC, Intel Xeon).", "RPBE single point on a slab in our DFT code, with a search for lower electronic states, 2 runs (84 to 100 atoms): 44 to 80 s each on 16 vCPUs (Intel Xeon).", "searches for saddles and their ends with a learned potential, and not DFT (100 atoms): 14 s on one shared H100.", "rev-vdW-DF2 force constants of an adsorbate by finite differences in our DFT code, 3 runs (100 atoms): 469 to 961 s each on 16 vCPUs (AMD EPYC)."]}